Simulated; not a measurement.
{"what": "Modifying a surface, as before an etch: added HCl, on bare bixbyite In₂O₃(111)", "coverage": "3 HCl molecules in the cell, which is 1.7 per nm², or 3 for each (1×1) cell of the unreconstructed face", "series": "The coverage changes, through 1, 3, 6, 9, 12 and 18 in the cell.", "method": "Plane-wave PAW DFT in our DFT code, with a smooth cutoff centred on 570 eV, a Γ-centred 2×2 mesh, a dipole correction, and Gaussian smearing of 0.02 eV, extrapolated to zero. Slabs and gases were relaxed in r²SCAN+rVV10. RPBE, rev-vdW-DF2 and HSE06 are single points on the r²SCAN+rVV10 structures and lattice, and of those only rev-vdW-DF2 has dispersion. The cell keeps the untreated lattice, so a modified layer can be strained. Energies have no zero-point, thermal or spin–orbit terms, and none is a barrier. Each slab's energy had a search for lower electronic states, spin-polarised ones included (a lighter one in HSE06). Each gas is the lowest of a few shapes, in each functional's own lowest spin, which needn't be the measured ground state.", "starting_surface": "In₄₈O₇₂, over 177.7 Å². The slab was cut from the bulk crystal, with 3 trilayers, of which the lowest is held. Its back is bare and relaxed.", "search": "Basin hopping with short anneals, on the learned potentials PET-MAD-XS and PET-MAD-S (1.6), which have no spin, tried 6,365 structures, with the added atoms on the surface, in its bonds and beneath it. The lowest structures with other added elements were also tried here, first on a learned potential. The surface's own atoms could move, but none was added or lost. A structure didn't count if a molecule had come off (but for a hydride that hydrogen bonds hold), if two like added atoms had bonded, if one lay among the held atoms, or if it stood over 6 Å above the starting top. DFT calculated 16 of them and relaxed 6, with PET-MAD-S choosing the optimiser's steps. The lowest in this cell needn't be the real surface's form, nor one that it can reach.", "known_errors": "This surface's values haven't been checked against measurements. On elemental metals, r²SCAN+rVV10 overbound 14 measured adatoms by a mean 12% of their bonds (0.41 eV), and RPBE erred by 5%. Against nine measured enthalpies of reactions among main-group gases, the bare electronic energies were off by a mean 2% (0.16 eV) in r²SCAN+rVV10, 8% in RPBE, 5% in rev-vdW-DF2 and 2% in HSE06. Against four of tungsten's fluorides, which also lack spin–orbit coupling, r²SCAN+rVV10 overbound by a mean 7% (0.9 eV). Removal energies haven't been checked against measurements, and aren't etch rates. They can jump by several eV between coverages, with how well the hole heals. Of about 1,600 whose remaining atoms another calculation also reached, a fifth were over 10% lower with the rest in its lowest known form. RPBE's removal energies can be far below the others'. In one test each on Si, TiN and HfO₂, relaxing the slabs in RPBE at its own volume raised them by 1, 5 and 19% (up to 0.65 eV), which closed under a fifth of that difference. A second search, twice as hard and from another seed, ended over 0.05 eV a cell above or below the first in 3 of 78 plain overlayers, and in 33 of 76 rebuilt layers. Those 33 differed by a median 3% of the mean reaction energy (0.04 eV), and four by over 10%. On the same structures and one k-point, VASP differed from our DFT code by a mean 0.7% in both 173 reaction energies (0.01 eV) and 100 removal energies (0.03 eV).", "lowest_structure_in_r²SCAN+rVV10": "The added atoms lie on the surface, and break none of its back bonds. Still whole: 0 of the 3 HCl.", "reaction_energies_eV (negative is downhill)": [{"reaction": "HCl(g) → HCl(surface, split or whole)", "mean_from_the_starting_surface": {"r²SCAN+rVV10": -2.67, "RPBE": -1.79, "rev-vdW-DF2": -2.31, "HSE06": -2.33}, "methods_on_its_sign": "they agree", "mean_from_1_to_3_in_the_cell": {"r²SCAN+rVV10": -2.6, "RPBE": -1.75, "rev-vdW-DF2": -2.25, "HSE06": -2.26}}], "taking_off_an_atom": {"about": "The energy to take one atom of the surface into the gas, alone or with ligands from within 5 Å. PET-MAD-S ranked up to 12 unlike atoms that have enough within that reach, mostly with only their own and the nearest others, and DFT relaxed what the easiest of those left behind. That had no further search, so each value is an upper bound on its reaction's energy in this cell. A lone atom was taken from a modified site. Bonds and moves are net changes, since a like atom can drop into the hole. Only these products were tried.", "from_this_surface": [{"leaves_as": "H₂O(g)", "its_unpaired_electrons_in_r²SCAN+rVV10": 0, "energy_eV": {"r²SCAN+rVV10": 2.77, "RPBE": 1.83, "rev-vdW-DF2": 2.37, "HSE06": 2.37}, "methods_on_the_sign": "they agree", "bonds_cut": {"In–O": 3, "O–H": 1}, "its_ligands": "It had 1 of its 2 ligands, and took 1 from other atoms.", "atoms_tried": 3, "largest_move_of_the_rest_Å": 0.32}]}, "the_modified_layer": {"about": "All in r²SCAN+rVV10, as means over each group. For the surface's own atoms, two numbers are the values before and after the modification. Bonds are judged by distance. A back bond joins two of the starting surface's atoms, other than H and terminal groups, and counts as broken once it's 25% longer or another atom has gone into it. ICOHP (more negative for a stronger covalent bond, and not a bond energy) and the bond order ICOBI come from our DFT code's own, still provisional projection, and compare only between bonds of the same elements. Bader's charges are left out where their basins are in doubt. Löwdin's depend on the projection, and show only trends.", "added_atoms": [{"atoms": "3 Cl, bonded to 2 In", "height_over_those_Å": 1.81, "Bader_charge_e": -0.68, "Löwdin_charge_e": -0.33, "Cl–In": {"length_Å": 2.712, "range_Å": [2.6, 2.83], "ICOHP_eV": -2.76, "ICOBI": 0.38}}, {"atoms": "3 H, bonded to 1 O", "height_over_those_Å": 0.96, "Bader_charge_e": 0.58, "Löwdin_charge_e": 0.41, "H–O": {"length_Å": 0.964, "ICOHP_eV": -9.31, "ICOBI": 0.82}}], "lowest_and_highest_added_atom_over_the_starting_top_Å": [0.87, 1.06], "mean_distance_to_the_nearest_like_added_atom_Å": {"H": 3.44, "Cl": 6.85}, "the_surface's_atoms": [{"atoms": "6 In, bonded to 1 Cl of the added atoms", "rise_Å": 0.1, "Bader_charge_e": [1.89, 1.93], "change_of_Löwdin_charge_e": -0.05, "back_bonds_an_atom": {"before": 5.0, "kept": 5.0}, "kept_back_bonds": {"to": "O", "length_Å": [2.152, 2.189], "ICOHP_eV": [-3.83, -3.5], "ICOBI": [0.484, 0.425]}}, {"atoms": "3 O, bonded to 1 H of the added atoms", "rise_Å": 0.1, "Bader_charge_e": [-1.24, -1.26], "change_of_Löwdin_charge_e": 0.06, "back_bonds_an_atom": {"before": 3.0, "kept": 3.0}, "kept_back_bonds": {"to": "In", "length_Å": [2.138, 2.319], "ICOHP_eV": [-4.13, -2.56], "ICOBI": [0.532, 0.307]}}], "broken_back_bonds_in_the_cell": 0}, "levels_eV": {"about": "The edges are the highest filled and lowest empty levels on the mesh, from the vacuum over the top face. The whole slab's are often states of its untreated back. They are a thin slab's, which may be surface states, and aren't the bulk's ionisation energy or electron affinity.", "edges": {"r²SCAN+rVV10": {"before": {"whole_slab": [-6.5, -5.09]}, "after": {"whole_slab": [-6.44, -4.99]}}, "HSE06": {"before": {"whole_slab": [-7.18, -4.8]}, "after": {"whole_slab": [-7.17, -4.73]}}}, "rise_of_the_vacuum_level_over_the_held_atoms'_potential": {"r²SCAN+rVV10": -0.05, "RPBE": 0.0, "rev-vdW-DF2": -0.07, "HSE06": -0.01}}, "other_structures": {"others_that_r²SCAN+rVV10_relaxed_to_within_0.01_to_0.2_eV_a_cell": 1, "some_with_other_sites_or_bonds (which needn't be the next lowest)": [{"r²SCAN+rVV10_energy_above_this_one_eV_a_cell": 0.66, "added_atoms": "3 Cl bonded to 2 In; 3 H bonded to 1 O. Broken bonds of the surface's own: 2."}]}, "structure": {"about": "Relaxed in r²SCAN+rVV10, in Cartesian Å, and without its 58 deepest atoms.", "cell": [[14.324, 0.0, 0.0], [-7.162, 12.405, 0.0], [0.0, 0.0, 27.0]], "added": ["H -5.41 11.48 11.01", "H 5.48 11.34 11.01", "H -0.08 1.98 11.01", "Cl 2.00 11.68 10.82", "Cl 1.94 4.83 10.82", "Cl -3.96 8.30 10.82"], "others": ["O -5.50 11.43 10.05", "O 5.48 11.45 10.05", "O 0.01 1.93 10.05", "O 10.88 2.27 9.61", "O 6.92 8.29 9.61", "O 3.68 1.85 9.61", "O 5.50 5.27 9.46", "O 8.97 5.00 9.46", "O 7.01 2.13 9.46", "O -1.97 5.02 9.43", "O -1.84 11.59 9.43", "O 3.79 8.19 9.43", "In 1.88 2.89 9.09", "In 8.72 9.33 9.09", "In 10.88 0.18 9.09", "In 7.32 6.28 9.05", "In 5.22 3.20 9.05", "In 8.94 2.92 9.05", "In 7.21 0.02 8.93", "In 10.70 6.23 8.93", "In 3.57 6.15 8.93", "In 7.16 12.40 8.91", "In -1.68 3.04 8.75", "In 5.37 9.43 8.75", "In -3.69 12.34 8.75", "In -1.81 9.65 8.65", "In -0.30 6.01 8.65", "In 2.10 9.14 8.65", "O 0.34 10.22 8.46", "O -1.86 7.58 8.46", "O 1.52 7.00 8.46", "O 3.29 4.16 8.18", "O 9.12 7.47 8.18", "O 9.07 0.77 8.18", "O 3.64 10.69 8.12", "O -3.92 10.22 8.12", "O 0.27 3.90 8.12", "O 1.63 0.97 7.96", "O 7.18 10.50 7.96", "O 12.66 0.93 7.96", "O 7.06 6.05 6.96", "O 5.55 3.08 6.96", "O 8.87 3.27 6.96", "O 6.82 0.06 6.74", "O 10.86 5.88 6.74", "O 3.80 6.46 6.73", "O 12.38 3.37 6.57", "O 5.22 9.04 6.57", "O -3.28 12.40 6.57", "O -1.63 9.55 6.49", "O -0.30 6.22 6.49", "O 1.92 9.03 6.49", "In -2.04 7.42 6.13", "In 0.28 10.46 6.13", "In 8.97 6.95 6.13", "In 3.81 4.29 6.13", "In 8.70 1.15 6.13", "In 1.75 6.93 6.13", "In 3.58 10.35 5.97", "In -3.60 10.33 5.97", "In 0.01 4.12 5.97", "In 7.16 4.13 5.96"]}, "beyond_DFT": {"method": "The RPA is exact exchange and the random-phase approximation's correlation on PBEsol's orbitals, in our DFT code, as single points without spin on the r²SCAN+rVV10 structures, and rSE adds renormalised single excitations. The slabs have one shifted k-point, or 2×2 where that needed a large correction, and 10 Å or more of vacuum, and the response a cutoff of 200 eV, with our DFT code's own corrections for the mesh and that cutoff. A 2×2 mesh moved three such energies by at most 2%, and six with large corrections by 1 to 22% (about 0.02 eV at most). 400 eV moved three on Si(100) by about 1%. These values haven't been checked against measurements.", "k_mesh": "1×1", "reaction": "HCl(g) → HCl(surface, split or whole)", "mean_from_the_starting_surface_eV": {"RPA": -2.35, "RPA+rSE": -2.36}}, "run_times": ["r²SCAN+rVV10 relaxation of the starting surface in our DFT code, with other functionals' single points (120 atoms): 1,735 s on 16 vCPUs (Intel Xeon).", "r²SCAN+rVV10 relaxations of a gas in our DFT code, with other functionals' single points, 2 runs (2 to 3 atoms): 291 to 800 s each on 8 vCPUs (AMD EPYC).", "relaxations with the treatment undone, on the learned potential PET-MAD-S (1.6): 31 s on 16 vCPUs (AMD EPYC).", "HSE06 single points in our DFT code, from r²SCAN+rVV10's states, 2 runs (120 to 126 atoms): 53 to 76 s each on one H200.", "basin hopping on the learned potentials PET-MAD-XS and PET-MAD-S (1.6), 2 runs (126 atoms): 1,567 to 1,704 s each on 16 vCPUs (AMD EPYC).", "r²SCAN+rVV10 relaxations of a coverage's candidates in our DFT code, with other functionals' single points (126 atoms): 3,280 s on 16 vCPUs (Intel Xeon).", "relaxations with a learned potential, and not DFT (126 atoms): 1 s on one shared H100.", "r²SCAN+rVV10 relaxations of the surfaces that products leave behind, in our DFT code, with other functionals' single points (123 atoms): 1,949 s on 16 vCPUs (Intel Xeon).", "the RPA on PBEsol's orbitals, in our DFT code, 2 runs (120 to 126 atoms): 85 to 87 s each on one H200.", "the RPA on PBEsol's orbitals, in our DFT code (2 atoms): 12 s on one H100."]}